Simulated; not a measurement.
{"formula": "Gd2HfO5", "space_group": "Pnma", "property": "lattice thermal conductivity", "of": {"temperature_K": 600}, "method": {"name": "the phonons' Boltzmann equation with three-phonon, four-phonon and isotope scattering but none by spins, and wave-like tunnelling between branches, on forces from r²SCAN", "program": "The DFT code, phono3py 4.13 and FourPhonon 1.3, with our own scripts for the force constants", "known_error": "In our test of r²SCAN near 300 K on 7 crystals with such strongly damped phonons, it was typically a factor of 1.4 from the measured value, and mostly too low. None of those was a metal or a magnet, or held hydrogen."}, "notes": ["The crystal is taken as perfectly ordered, and any mixing of its elements on one kind of site, as in a solid solution, would usually lower the conductivity, and greatly if their masses differ widely.", "The conductivity is a mean over directions, for the perfect lattice as it is at 0 K, whether or not that survives to this temperature.", "The force constants were fitted to the forces in 46 randomly displaced supercells, with Born charges found by perturbation theory with PBEsol, on the crystal as relaxed in that.", "The forces are those of the antiferromagnetic state that was calculated, at 0 K. Heat that the spins carry is left out, and so is their scattering of phonons. That scattering would lower the lattice's part, above all where the spins are disordered. In our test at 300 K, MnF₂, MnO and MnTe, and NiO and Fe₂O₃ with a U, came out at 0.7 to 1.4 times their measured conductivities, but Cr₂O₃ at 3.4 times.", "The strongest bonds set the cubic forces' share, which says little of a loosely held atom.", "The carriers' medians are weighted by the heat that each mode carries, and that of the free path needn't be the product of the other two. These medians follow whichever modes still carry the heat, so more scattering can raise them.", "Branches are counted from the lowest at each wavevector.", "The phonons' mesh has 165 wavevectors, and a listed mode's share of the heat is that of all its equivalent wavevectors together. The modes nearest Γ also stand for the longer waves that the mesh misses, so their shares, and those of the lowest frequencies, depend on the mesh.", "Tunnelling between branches is in the conductivity, and is left out of the shares of the heat and of the medians.", "The grains' walls are taken to scatter every phonon. The values by axis within one grain have the bulk crystal's tunnelling.", "An element's sites are numbered in the order in which the structure lists them.", "The heat capacity and the diffusivity too are the vibrations' alone.", "Wavevectors q are in the reciprocal axes of the conventional cell.", "The values leave out spin–orbit coupling.", "The remaining notes are on the crystal's structure and ground state.", "The gap in r²SCAN is typically 20 to 30% too narrow, by our tests.", "r²SCAN can choose the wrong magnetic order, or give one to a crystal that really has none."], "caution": "Some of these results are doubtful; see the notes after them.", "structure": {"cell": {"a": 10.725, "b": 3.777, "c": 11.619}, "sites": [["Gd", "4c", 0.1239, 0.25, 0.2257], ["Gd", "4c", 0.131, 0.25, 0.5606], ["Hf", "4c", 0.1657, 0.25, 0.8884], ["O", "4c", 0.2325, 0.25, 0.0522], ["O", "4c", 0.2472, 0.25, 0.7331], ["O", "4c", 0.2635, 0.25, 0.3905], ["O", "4c", 0.4902, 0.25, 0.6509], ["O", "4c", 0.4988, 0.25, 0.1049]], "relaxed_in": "r²SCAN", "starting_structure": "a calculated one from the Alexandria database"}, "values": {"conductivity_W_per_m_K": 3.2, "conductivity_by_axis_W_per_m_K": {"a": 2.4, "b": 4.6, "c": 2.6}, "isotopically_pure_conductivity_W_per_m_K": 3.2, "conductivity_in_100_nm_grains_W_per_m_K": 2.4, "conductivity_by_axis_within_one_100_nm_grain_W_per_m_K": {"a": 1.8, "b": 3.5, "c": 1.8}, "frequency_below_which_heat_is_carried_in_100_nm_grains_cm-1": {"50%": 61, "90%": 186}, "percent_of_heat_by_the_lowest_three_branches_in_100_nm_grains": 53, "lattice_thermal_diffusivity_mm2_per_s": 1.2, "isochoric_heat_capacity_MJ_per_m3_K": 2.64, "heat_carriers": {"median_free_path_nm": 29, "median_speed_km_per_s": 2.6, "median_lifetime_ps": 11, "percent_of_heat_capacity_that_carries_half_the_heat": 0.51}, "frequency_below_which_heat_is_carried_cm-1": {"50%": 45, "90%": 140}, "percent_of_heat_by_frequency_cm-1": {"0 to 50": 55, "50 to 100": 27, "100 to 150": 9, "150 to 200": 2, "200 to 250": 1, "250 to 300": 1, "300 to 350": 1, "over 350": 4}, "percent_of_heat_by_branch": {"1": 19, "2": 35, "3": 12, "4": 4, "5": 4, "6": 2, "7 to 96": 24}, "modes_that_carry_the_most_heat": [{"branch": 2, "at": "q = (0, 1/11, 0)", "equivalent_wavevectors": 2, "frequency_cm-1": 27, "speed_km_per_s": 3.2, "lifetime_ps": 88, "percent_of_heat": 7.1}, {"branch": 2, "at": "q = (0, 0, 1/3)", "equivalent_wavevectors": 2, "frequency_cm-1": 31, "speed_km_per_s": 3.0, "lifetime_ps": 65, "percent_of_heat": 5.8}, {"branch": 2, "at": "q = (1/5, 0, 1/3)", "equivalent_wavevectors": 4, "frequency_cm-1": 35, "speed_km_per_s": 2.8, "lifetime_ps": 33, "percent_of_heat": 4.0}, {"branch": 2, "at": "q = (1/5, 1/11, 0)", "equivalent_wavevectors": 4, "frequency_cm-1": 31, "speed_km_per_s": 3.0, "lifetime_ps": 34, "percent_of_heat": 3.8}, {"branch": 3, "at": "q = (1/5, 0, 0)", "equivalent_wavevectors": 2, "frequency_cm-1": 30, "speed_km_per_s": 4.6, "lifetime_ps": 31, "percent_of_heat": 3.4}, {"branch": 3, "at": "q = (0, 1/11, 0)", "equivalent_wavevectors": 2, "frequency_cm-1": 42, "speed_km_per_s": 4.9, "lifetime_ps": 16, "percent_of_heat": 3.0}, {"branch": 1, "at": "q = (1/5, 1/11, 0)", "equivalent_wavevectors": 4, "frequency_cm-1": 29, "speed_km_per_s": 2.8, "lifetime_ps": 30, "percent_of_heat": 2.8}, {"branch": 1, "at": "q = (1/5, 0, 1/3)", "equivalent_wavevectors": 4, "frequency_cm-1": 31, "speed_km_per_s": 2.6, "lifetime_ps": 26, "percent_of_heat": 2.5}], "heat_capacity_weighted_anharmonic_linewidth_percent_of_frequency": 5.4, "cubic_forces_at_classical_thermal_displacements_percent_of_harmonic": 21, "four_phonon_percent_of_heat_carrying_phonons_scattering": 7, "tunnelling_percent_of_conductivity": 19}, "ground_state": {"method": "r²SCAN", "program": "dft", "energy_above_hull_meV_per_atom": 49, "magnetic_order": "antiferromagnetic", "kind_of_order_is_decided_in_this_method": false}, "notes_on_the_results": {"notes": ["The conductivity would be 6% higher without four-phonon scattering, and unchanged in the relaxation-time approximation.", "Our own correction for the longest sound waves, which phono3py's mesh samples poorly, gives 15% of the conductivity.", "Tunnelling isn't calculated again for the mean values without four-phonon scattering, with one isotope of each element and in grains, but is held at 0.61 W/(m K).", "By the fitted force constants, the lowest optical mode at Γ is 55 cm⁻¹, with 52% of its kinetic energy on Hf, 35% on Gd (35% on Gd1) and 13% on O; and the lowest mode of the waves that double the cell, at q = (0, 0, 1/2), is 34 cm⁻¹, moving the atoms mostly along a, with 53% of its kinetic energy on Gd (29% on Gd1 and 24% on Gd2), 33% on Hf and 14% on O. Under 40 cm⁻¹ the fit can be off by tens of cm⁻¹, and can hide a weak instability.", "At 600 K its phonons are strongly damped. Heat then also shifts their frequencies, which is left out, and can change the value by a third or more.", "A separate calculation of its harmonic spectrum, by frozen waves, found no imaginary mode at its own wavevectors.", "The remaining notes are on the crystal's structure and ground state.", "The magnetic order is undecided, since the lowest states are too close to rank with confidence."]}, "run_times": {"this_property": ["Drawing of randomly displaced supercells: 3 s on 4 vCPUs (AMD EPYC).", "r²SCAN single point, 50 runs (spin-polarised): from 42 s (160 atoms, 1 k-point) to 4.9 min (160 atoms, 2×2×2 k-mesh) on 16 vCPUs (AMD EPYC), summing to 79 min.", "PBEsol single point (32 atoms, 20 k-points, spin-polarised): 66 s on 4 vCPUs (AMD EPYC).", "PBEsol single point (32 atoms, 90 k-points, spin-polarised): 52 s on 16 vCPUs (AMD EPYC).", "PBEsol relaxation (32 atoms, 20 k-points, spin-polarised, 6 steps): 41 s on 16 vCPUs (AMD EPYC).", "PBEsol single point with band energies, 2 runs (32 atoms, 90 k-points, spin-polarised): 1.8 min (bands at 12 k-points) and 2.0 min (bands at 63 k-points) on 16 vCPUs (AMD EPYC).", "PBEsol DFPT permittivity and Born charges with their ground state (32 atoms, 20 k-points, 160-point k-mesh for the field's response in a reduced basis, spin-polarised): 11 min on 16 vCPUs (AMD EPYC).", "phono3py and FourPhonon, phonon Boltzmann transport with three-phonon scattering and randomly sampled four-phonon processes, after a fit of force constants to given forces (32 atoms, 165 three-phonon q-points): 7.3 min on 16 vCPUs (AMD EPYC).", "Together these used 28 vCPU-hours."]}}